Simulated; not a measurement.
{"formula": "PdAu2Bi6", "space_group": "P2_1/c", "property": "Mössbauer parameters", "of": {"nucleus": "197Au"}, "method": {"name": "r²SCAN+rVV10", "program": "dft", "known_error": "Those of linear gold(I) were 11 to 38% too small, and those of square-planar gold(III) up to 1.9 mm/s off, most of all where the measured one is near zero."}, "notes": ["Spin–orbit coupling is left out, which can move the gradients at and beside Au and Bi. In our tests it moved some heavy elements' by next to nothing, and Bi's in Bi₂Se₃ by over half.", "The line was fitted to shifts from −1.47 to +2.45 mm/s, so one outside that range may be further off."], "values": {"sites": {"Au": {"isomer_shift_mm_per_s": null, "quadrupole_splitting_mm_per_s": 0.99, "Vzz_1e21_V_per_m2": 8.96, "asymmetry": 0.48, "Vzz_axis": "at 77° to its shortest bond (to Bi)"}}}, "structure": {"cell": {"a": 7.295, "b": 6.756, "c": 11.898, "beta": 125.43}, "sites": [["Pd", "2a", 0, 0, 0], ["Au", "4e", 0.2872, 0.1523, 0.7692], ["Bi", "4e", 0.1303, 0.542, 0.7716], ["Bi", "4e", 0.2713, 0.6639, 0.0913], ["Bi", "4e", 0.3945, 0.1787, 0.062]], "relaxed_in": "r²SCAN+rVV10", "starting_structure": "a calculated one from the Alexandria database"}, "ground_state": {"method": "r²SCAN+rVV10", "program": "dft", "energy_above_hull_meV_per_atom": 67, "magnetic_order": "none"}, "notes_on_the_results": {"notes": ["The parameters are for atoms at rest. Velocities are for the γ ray of 77.3 keV. The splitting has the sign of eQVzz, for the ground level's tabulated quadrupole moment Q of +547 mb (Stone, IAEA, INDC(NDS)-0833, 2021).", "At Au the isomer shift comes out as +2.71 mm/s.", "By Löwdin's projections in the DFT code, Au's d orbitals hold 9.64 electrons, and dxy + dx²−y² − (dxz + dyz)/2 − dz² is −0.05, with z along the axis of Vzz. These counts move charge from anions to cations, so they compare only between sites with like neighbours, and to about 0.03 electron. A positive imbalance makes Vzz more positive, but uneven p orbitals, which aren't counted, often outweigh it.", "The isomer shift is against a source in Pt, from the density at the nucleus by a straight line that is fitted to the measured shifts of 12 sites. It misses those by nearly a fifth of their range, so the shift isn't given as a value."]}, "run_times": {"this_property": ["r²SCAN+rVV10 single point with electric field gradients (18 atoms, 420 k-points): 50 s on 16 vCPUs (Intel Xeon).", "r²SCAN+rVV10 single point with electric field gradients on a coarser k-mesh as a check (18 atoms, 200 k-points): 3.7 min on 4 vCPUs (Intel Xeon).", "r²SCAN+rVV10 single point (18 atoms, 200 k-points): 51 s on 16 vCPUs (Intel Xeon).", "Together these used 42 vCPU-minutes."]}}